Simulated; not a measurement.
{"material": "amorphous SiO₂/largely crystalline HfO₂ with an oxide layer of 75% Ce and 25% Tc", "family": "dipole layers between amorphous silica and largely crystalline hafnia", "design": {"dopant": "Ce", "codopant": "Tc", "share": 25}, "added_cations_1e14_per_cm2": {"Ce": 5.44, "Tc": 1.81}, "method": "Learned potentials made this structure. NEP89 quenched the two films, and PET-MAD relaxed them, and then, with every mass set to 25 u, melted the middle of the stack at 5000 K, held it at 3200 K for 4.5 ps, cooled it to 1400 K in 9 ps and then to 100 K, and relaxed it. r²SCAN at 500 eV (PAW, Γ point, dipole correction) then relaxed it for up to 12 steps, towards 0.12 eV/Å. Atoms tagged 0 stayed where the potentials put them, and those tagged 2 moved as one body. The undoped stacks' and crystalline oxides' values were calculated beforehand in the DFT code, with the same PAW files. A threshold shift is the vacuum step of a blank, which is the same stack with a layer of HfO₂, less this stack's. In trials with Tc alone, no chain of bonds joined the silica to the hafnia in 8 of 11 cells. The shift of such a cell is that of two separate faces with the oxide between them, and not of a bonded gate stack.", "check_against_measurements": "This method missed its check: for six elements, differences between mean shifts were 0.32 V off, where 0.25 was allowed and predicting no change gives 0.44. That supports a large change's direction, and not its size. The other quantities are unchecked. No measured shift was compared for Ce. No measured shift was compared for Tc.", "limits": "There is no silicon channel, gate metal or fixed charge, and the layer was put at the interface by hand. The potentials have no explicit long-range electrostatics. PET-MAD's energies favour large dipoles more than r²SCAN's do, so it probably exaggerates differences between layers. The slab's free faces can set its gap. The melt's height is fixed by an assumed volume for each oxide, which the added thickness mostly repeats.", "note": "This is one small glass. Its step scatters from glass to glass by 0.6 to 1.2 V, depending on the layer, so only the mean of many is a prediction. A state's shares are as the DFT code divides it among the atoms, and another division would give other shares.", "zero_of_the_shifts": "The blank only adds HfO₂ to HfO₂, which should shift nothing, yet its vacuum step lies 0.26 ± 0.05 V from that of the stack with no layer, for an unknown cause. So the zero of these shifts is unsure by about that much, and those from the blank were mostly more negative than the measured ones.", "threshold_shift_of_all_cells_V": {"mean": -0.52, "standard_error": 0.061, "cells": 114, "mean_from_the_stack_with_no_layer": -0.253}, "r2SCAN": {"vacuum_step_hafnia_less_silica_eV": -1.262, "slab_gap_eV": 0.292, "highest_filled_state_shares": {"Si": 0.0, "O": 0.34, "Hf": 0.03, "Ce": 0.02, "Tc": 0.6}, "lowest_empty_state_shares": {"Si": 0.0, "O": 0.03, "Hf": 0.0, "Ce": 0.96, "Tc": 0.0}, "threshold_shift_V": -0.266, "largest_force_left_eV_per_angstrom": 0.829, "dopants": {"Ce": {"effective_coordination_number": 4.64, "oxygen_bond_angstrom": 2.207, "share_of_its_oxygens_on_Si": 0.48, "share_of_its_oxygens_on_Hf": 0.41}, "Tc": {"effective_coordination_number": 4.93, "oxygen_bond_angstrom": 1.844, "share_of_its_oxygens_on_Si": 0.0, "share_of_its_oxygens_on_Hf": 0.7}}, "Si_O_Si_bridges": 39, "oxygens_on_one_Si": 18, "O_O_bonds": 1}, "structure_from_the_learned_potentials": {"cell_angstrom": [10.5, 10.5, 30.0], "elements": "Si O O O O O O O O O Si O Si O O Si Si Si O O O O Si O O O O O Si O O Si O O O Si Si O O O O O O O O Si O Si O O Si Si Si O Si Si Si Si O O Si O O Si O O O Si O O Si O O O Hf Hf Hf O O Hf Hf O O O O Hf O O O Hf O O Hf O O O Hf O O Hf Hf Hf O Hf O O O O Hf O Hf O O O Hf Hf O O O O Hf O Hf O Hf O O O O Hf O O O O O O O Hf O O O O Hf Hf O O Ce O O Ce Ce O O O O O Ce O O O Tc O O O Tc O O O Ce Ce O", "tags": "101111111000101100001001001001001111110001001000101111111000110011000111211211111111222211121212121221211221222221112122212122121222112111211222111111111111111111111111111", "positions_angstrom": [[3.108, 6.136, 12.121], [1.604, 3.578, 8.494], [8.9, 1.731, 9.41], [2.6, 3.358, 10.805], [7.685, 1.44, 16.867], [8.064, 9.674, 9.681], [7.394, 7.692, 16.416], [4.07, 5.875, 10.761], [5.435, 9.235, 10.41], [5.848, 6.997, 8.857], [1.526, 3.075, 6.961], [8.261, 9.441, 5.23], [10.128, 1.795, 10.427], [1.726, 1.472, 6.895], [10.109, 6.952, 11.618], [1.381, 9.769, 9.336], [8.939, 3.014, 5.876], [4.393, 4.19, 6.903], [9.164, 0.213, 7.353], [5.529, 4.785, 5.844], [3.822, 3.518, 13.101], [5.599, 0.946, 6.058], [9.341, 0.075, 5.735], [7.376, 3.07, 18.965], [7.541, 5.536, 7.414], [2.897, 3.779, 6.297], [2.912, 1.179, 12.283], [0.413, 10.182, 5.473], [8.28, 0.438, 8.673], [6.514, 5.395, 15.02], [4.138, 5.215, 8.136], [7.196, 8.347, 5.862], [0.065, 3.414, 10.488], [7.552, 7.925, 11.577], [0.643, 0.645, 9.834], [7.269, 3.914, 15.0], [0.998, 7.119, 10.788], [1.707, 5.317, 12.306], [1.435, 9.415, 7.713], [3.192, 10.084, 5.825], [8.231, 4.339, 5.172], [8.321, 5.275, 11.932], [5.116, 2.912, 7.599], [6.744, 0.899, 8.388], [8.429, 6.636, 9.557], [7.1, 5.345, 5.854], [7.702, 2.66, 6.899], [7.386, 6.855, 8.358], [3.571, 7.761, 9.008], [7.171, 6.848, 5.174], [1.464, 4.145, 9.967], [4.388, 6.372, 9.238], [2.625, 2.787, 12.351], [3.999, 6.241, 13.444], [4.178, 9.234, 9.377], [8.536, 6.677, 11.186], [7.007, 9.332, 10.91], [1.708, 10.411, 6.457], [7.702, 8.119, 7.391], [9.097, 1.572, 5.084], [3.865, 4.833, 17.55], [9.769, 2.708, 17.896], [4.488, 10.1, 8.054], [6.295, 1.896, 7.196], [0.679, 8.436, 9.895], [1.284, 5.78, 9.84], [5.653, 8.899, 5.88], [4.717, 10.113, 6.445], [10.487, 3.394, 6.387], [0.389, 9.421, 13.021], [8.209, 2.772, 17.559], [0.105, 5.058, 15.145], [4.698, 5.986, 24.916], [5.215, 4.282, 18.3], [5.284, 2.351, 19.145], [6.137, 9.489, 23.389], [3.155, 7.851, 17.631], [1.052, 6.205, 21.223], [7.934, 9.986, 14.944], [0.314, 9.484, 19.081], [2.646, 7.671, 20.891], [2.334, 7.593, 11.696], [1.361, 0.907, 19.139], [9.413, 0.418, 19.933], [2.256, 5.988, 24.865], [0.886, 2.488, 23.384], [9.949, 9.488, 24.916], [5.022, 0.739, 23.098], [4.007, 7.723, 19.392], [7.703, 0.922, 20.826], [1.878, 9.437, 17.58], [10.271, 7.738, 23.101], [5.186, 9.408, 19.645], [5.023, 7.737, 23.102], [4.435, 6.323, 17.022], [10.272, 4.239, 23.1], [4.598, 4.564, 14.531], [2.256, 2.488, 24.857], [6.472, 5.906, 21.25], [8.802, 4.236, 24.493], [6.14, 2.488, 23.394], [2.443, 4.39, 20.632], [9.949, 5.987, 24.915], [7.667, 7.489, 20.75], [6.702, 9.44, 21.23], [5.022, 4.237, 23.101], [2.298, 0.736, 22.902], [2.689, 4.938, 18.624], [0.887, 5.989, 23.39], [2.256, 9.492, 24.862], [3.55, 4.236, 24.49], [7.507, 2.491, 24.872], [7.55, 4.233, 22.909], [1.259, 9.551, 21.083], [10.421, 2.288, 19.722], [7.716, 4.307, 20.766], [7.55, 0.743, 22.909], [3.314, 10.205, 14.967], [7.549, 7.738, 22.908], [4.697, 9.487, 24.913], [3.55, 0.736, 24.487], [1.303, 2.434, 21.268], [6.136, 5.987, 23.391], [5.965, 3.044, 14.702], [3.551, 7.736, 24.491], [7.507, 9.491, 24.862], [3.824, 9.479, 21.187], [2.3, 4.239, 22.903], [3.676, 2.788, 20.36], [8.801, 7.737, 24.492], [9.95, 2.486, 24.913], [10.271, 0.737, 23.098], [6.707, 8.048, 19.041], [3.526, 5.904, 21.179], [4.698, 2.485, 24.916], [6.508, 0.543, 19.225], [7.852, 4.037, 16.573], [2.614, 0.742, 20.798], [7.507, 5.989, 24.864], [9.487, 9.476, 17.618], [0.375, 4.372, 19.725], [2.299, 7.737, 22.907], [0.887, 9.488, 23.388], [8.802, 0.737, 24.492], [10.139, 6.279, 17.697], [3.486, 4.136, 16.136], [6.786, 6.167, 17.399], [4.711, 1.882, 17.269], [1.358, 7.524, 19.166], [10.109, 4.252, 12.836], [8.857, 0.142, 13.366], [6.34, 2.526, 21.185], [0.632, 10.406, 14.048], [9.66, 1.596, 11.943], [8.242, 5.708, 19.206], [9.942, 7.701, 15.243], [3.216, 0.608, 16.973], [9.128, 5.842, 21.323], [1.196, 2.924, 13.143], [8.943, 2.661, 21.065], [10.24, 6.191, 19.771], [4.593, 9.288, 17.468], [1.942, 6.923, 16.147], [8.542, 3.46, 14.112], [0.248, 6.495, 16.061], [2.863, 9.949, 10.026], [3.995, 0.581, 19.292], [7.149, 10.434, 12.051], [7.56, 9.808, 17.083], [2.627, 9.847, 13.115], [9.508, 8.032, 20.031]]}, "structure_after_r2SCAN": {"cell_angstrom": [10.5, 10.5, 30.0], "elements": "Si O O O O O O O O O Si O Si O O Si Si Si O O O O Si O O O O O Si O O Si O O O Si Si O O O O O O O O Si O Si O O Si Si Si O Si Si Si Si O O Si O O Si O O O Si O O Si O O O Hf Hf Hf O O Hf Hf O O O O Hf O O O Hf O O Hf O O O Hf O O Hf Hf Hf O Hf O O O O Hf O Hf O O O Hf Hf O O O O Hf O Hf O Hf O O O O Hf O O O O O O O Hf O O O O Hf Hf O O Ce O O Ce Ce O O O O O Ce O O O Tc O O O Tc O O O Ce Ce O", "tags": "101111111000101100001001001001001111110001001000101111111000110011000111211211111111222211121212121221211221222221112122212122121222112111211222111111111111111111111111111", "positions_angstrom": [[3.171, 6.084, 12.113], [1.604, 3.578, 8.494], [8.896, 1.75, 9.39], [2.615, 3.212, 10.811], [8.12, 1.347, 16.538], [8.099, 9.68, 9.688], [7.916, 7.473, 16.331], [4.085, 5.848, 10.739], [5.47, 9.271, 10.398], [5.848, 6.997, 8.857], [1.526, 3.075, 6.961], [8.261, 9.441, 5.23], [10.08, 1.803, 10.456], [1.726, 1.472, 6.895], [10.139, 6.902, 11.61], [1.388, 9.781, 9.34], [8.939, 3.014, 5.876], [4.393, 4.19, 6.903], [9.164, 0.213, 7.353], [5.529, 4.785, 5.844], [3.938, 3.173, 13.052], [5.599, 0.946, 6.058], [9.341, 0.075, 5.735], [7.77, 2.786, 18.834], [7.541, 5.536, 7.414], [2.897, 3.779, 6.297], [2.659, 0.955, 12.351], [0.413, 10.182, 5.473], [8.28, 0.438, 8.673], [6.69, 5.191, 14.959], [4.138, 5.215, 8.136], [7.196, 8.347, 5.862], [0.101, 3.406, 10.475], [7.531, 7.92, 11.555], [0.577, 0.593, 9.928], [7.503, 3.776, 14.963], [1.036, 7.097, 10.798], [1.822, 5.214, 12.334], [1.435, 9.415, 7.713], [3.192, 10.084, 5.825], [8.231, 4.339, 5.172], [8.33, 5.277, 11.939], [5.116, 2.912, 7.599], [6.744, 0.899, 8.388], [8.439, 6.639, 9.556], [7.1, 5.345, 5.854], [7.702, 2.66, 6.899], [7.386, 6.855, 8.358], [3.583, 7.779, 9.069], [7.171, 6.848, 5.174], [1.524, 4.089, 9.983], [4.396, 6.38, 9.224], [2.625, 2.592, 12.344], [4.15, 6.024, 13.383], [4.191, 9.271, 9.402], [8.534, 6.685, 11.19], [7.035, 9.352, 10.913], [1.708, 10.411, 6.457], [7.702, 8.119, 7.391], [9.097, 1.572, 5.084], [4.274, 4.693, 17.452], [10.152, 2.6, 17.762], [4.488, 10.1, 8.054], [6.295, 1.896, 7.196], [0.738, 8.428, 9.94], [1.351, 5.738, 9.9], [5.653, 8.899, 5.88], [4.717, 10.113, 6.445], [10.487, 3.394, 6.387], [-0.388, 9.781, 13.133], [8.597, 2.595, 17.407], [0.16, 5.213, 14.965], [5.153, 5.875, 24.812], [5.637, 4.12, 18.181], [5.624, 2.187, 19.02], [6.592, 9.378, 23.285], [3.713, 7.926, 17.198], [1.525, 5.982, 21.19], [7.568, 9.978, 14.868], [0.566, 9.339, 19.009], [2.993, 7.524, 20.746], [2.318, 7.535, 11.8], [1.738, 0.823, 18.989], [9.814, 0.355, 19.865], [2.712, 5.877, 24.76], [1.342, 2.377, 23.28], [10.404, 9.377, 24.812], [5.477, 0.628, 22.994], [4.131, 7.806, 19.08], [8.087, 0.83, 20.692], [2.225, 9.188, 17.66], [10.726, 7.627, 22.997], [5.534, 9.281, 19.551], [5.478, 7.626, 22.998], [4.829, 6.205, 17.036], [10.728, 4.128, 22.996], [4.847, 4.334, 14.306], [2.712, 2.377, 24.753], [6.897, 5.775, 21.165], [9.258, 4.126, 24.389], [6.595, 2.377, 23.29], [2.878, 4.272, 20.548], [10.404, 5.876, 24.811], [8.014, 7.417, 20.655], [7.094, 9.341, 21.106], [5.477, 4.126, 22.997], [2.753, 0.625, 22.798], [3.092, 4.608, 18.513], [1.343, 5.878, 23.286], [2.712, 9.381, 24.758], [4.005, 4.124, 24.386], [7.962, 2.38, 24.768], [8.005, 4.122, 22.805], [1.656, 9.44, 20.954], [10.825, 2.214, 19.604], [8.068, 4.159, 20.659], [8.005, 0.632, 22.805], [2.944, 9.996, 15.145], [8.004, 7.627, 22.804], [5.152, 9.376, 24.809], [4.005, 0.625, 24.383], [1.707, 2.288, 21.16], [6.592, 5.876, 23.287], [6.338, 2.783, 14.419], [4.006, 7.625, 24.387], [7.962, 9.38, 24.758], [4.242, 9.318, 21.108], [2.755, 4.128, 22.799], [4.1, 2.619, 20.311], [9.257, 7.626, 24.388], [10.406, 2.375, 24.809], [10.726, 0.626, 22.994], [6.932, 7.835, 18.955], [4.001, 5.834, 20.908], [5.153, 2.374, 24.812], [6.853, 0.39, 19.094], [8.104, 3.893, 16.514], [2.986, 0.603, 20.692], [7.962, 5.878, 24.76], [9.778, 9.478, 17.542], [0.834, 4.265, 19.643], [2.755, 7.626, 22.803], [1.342, 9.377, 23.284], [9.258, 0.626, 24.388], [10.382, 6.276, 17.531], [3.901, 4.064, 15.998], [7.183, 6.005, 17.38], [4.899, 1.805, 17.177], [1.464, 7.251, 19.175], [10.226, 4.28, 12.732], [8.258, 0.941, 13.61], [6.748, 2.425, 21.065], [-0.059, 10.592, 14.272], [9.546, 1.778, 11.963], [8.604, 5.488, 19.1], [10.508, 7.936, 15.207], [3.297, 0.611, 17.015], [9.555, 5.754, 21.197], [1.245, 2.872, 13.182], [9.348, 2.587, 20.944], [10.616, 6.048, 19.714], [5.063, 9.348, 17.172], [2.314, 6.732, 16.067], [8.801, 3.359, 14.111], [0.58, 6.551, 15.959], [2.864, 10.001, 9.988], [4.336, 0.43, 19.182], [7.156, 10.502, 12.01], [7.805, 9.659, 16.849], [1.859, 9.872, 13.367], [9.749, 7.997, 19.943]]}, "run_times": ["melt and quench of 2 cells with the learned potential PET-MAD, 64 runs (171 atoms): 2,659 to 7,281 s each on 4 vCPUs (AMD EPYC, Intel Xeon).", "r²SCAN relaxation, 127 runs (171 atoms): 703 to 15,956 s each on 16 vCPUs (AMD EPYC, Intel Xeon).", "HSE06 single point, 4 runs (171 atoms): 905 to 3,491 s each on 16 vCPUs (AMD EPYC, Intel Xeon).", "r²SCAN relaxation, with no result as it passed its time limit: 21,604 s on 16 vCPUs (AMD EPYC)."]}